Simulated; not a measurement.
{"formula": "Cs2HgSBr6", "space_group": "I4/mmm", "property": "refractive index and optical absorption", "method": {"name": "r²SCAN+rVV10 by independent particles, moved to HSE06's gap, without excitons, local fields, phonons or spin–orbit coupling", "program": "dft", "known_error": "In our tests on 54 crystals with direct gaps over 1.2 eV, it missed the refractive index measured below the gap by 3% on average, while Abbe numbers were about a quarter too high, and absorption near the edge was often only half the measured."}, "notes": ["Local fields, which are strong in a molecule or a molecular ion, would lower the index most along its bonds, and can halve the birefringence. If p, d or f levels of Hg form a band edge, spin–orbit coupling mixes them, which can shrink the spread between polarisations.", "The onsets share the error of HSE06's gap. In our tests on 150 semiconductors to which it gave 1 to 4 eV, HSE06 missed the measured gap by 0.3 eV on average, and was up to about 1 eV too narrow in ionic ones.", "Coordinates of k are in the reciprocal axes of the conventional cell.", "The remaining notes are on the crystal's structure and ground state.", "The gap of a halide in r²SCAN+rVV10 is typically 25 to 35% too narrow, by our tests."], "values": {"refractive_index_at_long_wavelengths": 2.37, "electronic_permittivity": 5.61, "refractive_index_at_589_nm": 2.91, "refractive_index_at_589_nm_by_polarisation": {"across c": 2.83, "along c": 3.07}, "birefringence_at_long_wavelengths": 0.164, "birefringence_at_589_nm": 0.247, "abbe_number": null, "onset_of_direct_absorption_at_1_per_μm_eV": 2.23, "onset_above_band_gap_eV": 0.21, "onset_of_direct_absorption_at_10_per_μm_eV": 2.29, "direct_absorption_at_589_nm_per_μm": 0, "efficiency_of_an_ideal_solar_cell_0.5_μm_thick_by_direct_absorption_percent": 16.0}, "structure": {"cell": {"a": 7.787, "c": 11.321}, "sites": [["Cs", "4d", 0, 0.5, 0.25], ["Hg", "2a", 0, 0, 0], ["S", "2b", 0, 0, 0.5], ["Br", "4e", 0, 0, 0.2198], ["Br", "8h", 0.2736, 0.2736, 0]], "relaxed_in": "r²SCAN+rVV10", "starting_structure": "a calculated one from the Alexandria database"}, "ground_state": {"method": "r²SCAN+rVV10", "program": "dft", "energy_above_hull_meV_per_atom": 42, "magnetic_order": "none"}, "notes_on_the_results": {"notes": ["Every transition is moved up by 0.75 eV, which makes the least direct gap 2.23 eV, as in HSE06. The band gap in HSE06 is 2.02 eV, and without phonons nothing is absorbed between the two.", "The transition across r²SCAN+rVV10's least direct gap, at a point near k = (0.59, 0, 0), is allowed: its Kane energy 2|p|²/m is 1.78 eV, as a mean over polarisations (0.00 across c and 5.3 along c).", "Some polarisation reaches 1 per μm at 2.23 eV, and at 2.48 eV all of them do, a spread of 0.25 eV. By axis, it is first reached at 2.48 eV across c and 2.23 eV along c.", "Up to 9 eV, the mean ε₂, smoothed by 0.1 eV, has peaks of 5.8 at 2.7 eV, 11 at 3.6 eV, 7.9 at 4.2 eV and 4.0 at 8.2 eV.", "The mean index rises by 0.5026 from 656 to 486 nm, for an Abbe number of 3.8, which doesn't count, since the crystal absorbs at or near those wavelengths.", "Sunlight (AM1.5G) offers 14.2 mA/cm² above the band gap of 2.02 eV, of which a film 500 nm thick on a mirror, with no reflection at its front, absorbs 10.1 by direct transitions. With only the radiative loss of a perfect absorber with that gap, a film's efficiency would be 16.0%."]}, "run_times": {"this_property": ["HSE06 single point with band energies (10 atoms, 75 k-points, bands at 7 k-points): 35 s on 16 vCPUs (Intel Xeon).", "r²SCAN+rVV10 single point with independent-particle optics (10 atoms, 75 k-points, 102 bands, k·p interpolation between the k-points): 59 s on 4 vCPUs (Intel Xeon).", "r²SCAN+rVV10 single point with independent-particle optics (10 atoms, 75 k-points, 1 k-point for the optics, 18 empty bands): 31 s on 4 vCPUs (Intel Xeon).", "Together these used 15 vCPU-minutes."]}}